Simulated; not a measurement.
{"material": "amorphous Ni₄₆Co₃₈B₁₆", "nominal_atomic_percent": {"B": 16.0, "Co": 38.0, "Ni": 46.0}, "how_its_cells_were_made": "The learned potential PET-OMat-S 1.0 cooled 4 melts of about 100 atoms (starting temperature 2700 to 2800 K) at 73 to 78 K/ps, with its pressure corrected to DFT's, to 45% of their starting temperature, and then to 300 K in a few ps. VASP, in r²SCAN at one k-point, with collinear spin from a ferromagnetic start, then relaxed each glass's atoms and volume at 0 K. So fast a quench leaves more disorder than a real glass has, and the composition may really crystallise or unmix.", "cell": "Number 2 of 4. One cell's values scatter about the glass's.", "atoms_in_the_cell": {"B": 16, "Co": 38, "Ni": 46}, "structure": {"method": "A learned potential's quench, relaxed in r²SCAN by VASP.", "cubic_cell_side_angstrom": 10.005, "positions_angstrom": {"B": [[4.0, 2.26, 2.04], [1.82, 9.61, 5.98], [2.79, 8.93, 9.33], [4.95, 4.89, 3.43], [5.14, 1.79, 5.62], [7.19, 7.31, 5.99], [5.6, 4.6, 5.05], [2.46, 0.98, 1.83], [8.2, 0.57, 5.45], [1.92, 5.68, 4.46], [3.37, 9.05, 5.55], [0.18, 2.34, 8.08], [3.12, 2.25, 8.98], [8.18, 6.59, 0.86], [0.13, 2.27, 3.35], [5.28, 0.65, 8.63]], "Co": [[1.69, 9.17, 1.21], [8.98, 9.17, 1.08], [0.83, 8.75, 9.1], [8.56, 1.74, 7.03], [2.13, 7.17, 2.42], [0.2, 8.6, 2.99], [7.05, 9.58, 8.92], [7.81, 1.18, 0.85], [2.52, 2.84, 0.86], [3.01, 0.28, 7.72], [0.63, 6.23, 8.55], [0.26, 6.27, 3.36], [5.76, 8.12, 2.81], [4.69, 8.71, 8.73], [2.23, 5.34, 0.87], [5.1, 7.84, 5.92], [8.12, 7.53, 2.66], [1.35, 1.3, 9.4], [8.26, 5.04, 5.2], [0.33, 7.92, 6.98], [9.24, 2.7, 9.89], [6.38, 6.4, 4.27], [7.17, 8.93, 4.7], [5.71, 0.16, 0.65], [2.19, 2.31, 3.29], [1.96, 9.98, 3.75], [6.97, 9.92, 2.55], [3.12, 1.34, 5.5], [4.46, 6.3, 7.75], [6.57, 7.95, 0.56], [2.66, 6.96, 9.39], [8.95, 7.35, 4.94], [8.58, 2.73, 4.89], [8.58, 6.3, 7.23], [9.13, 0.45, 9.06], [4.26, 6.38, 2.33], [6.37, 5.54, 6.64], [0.25, 7.02, 0.95]], "Ni": [[3.48, 0.56, 0.16], [6.0, 2.1, 2.13], [8.13, 4.02, 7.98], [6.56, 7.62, 7.84], [8.3, 9.08, 6.9], [4.23, 0.37, 2.6], [2.11, 2.6, 7.34], [0.35, 4.09, 4.06], [6.77, 3.99, 3.5], [0.04, 3.71, 6.62], [0.75, 1.77, 5.23], [6.71, 1.49, 4.35], [4.01, 8.33, 1.05], [4.83, 6.14, 0.04], [6.93, 1.99, 8.75], [8.62, 5.09, 2.32], [7.08, 5.87, 9.27], [6.48, 5.83, 1.8], [3.72, 8.25, 3.73], [2.75, 4.61, 3.04], [8.66, 7.73, 9.16], [9.96, 9.46, 5.19], [9.17, 5.07, 9.95], [5.74, 4.16, 8.51], [4.58, 2.11, 7.54], [2.3, 3.83, 5.33], [4.92, 2.41, 9.96], [1.74, 7.7, 4.93], [1.1, 3.92, 9.08], [6.33, 0.54, 6.74], [0.43, 1.23, 1.68], [2.36, 5.38, 7.24], [8.93, 0.63, 3.51], [4.68, 4.14, 1.57], [4.31, 4.15, 6.48], [3.49, 4.27, 9.02], [6.56, 3.13, 6.2], [2.77, 7.96, 7.19], [3.86, 5.97, 4.88], [0.56, 3.83, 1.65], [7.06, 3.71, 0.55], [4.97, 9.97, 4.78], [0.61, 0.44, 7.27], [0.53, 5.82, 5.85], [8.47, 2.75, 2.41], [4.54, 2.95, 4.07]]}}, "density": {"method": "The volume that VASP's r²SCAN gave after the learned potential's quench.", "known_error": "Against 31 measured amorphous metals it was 3% high on average, and its root-mean-square error in a change was 9%.", "g_per_cm3": 8.48}}